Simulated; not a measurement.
{"formula": "KMgF3", "space_group": "Pm-3m", "property": "the optical frequencies, with the atoms that move in each", "method": {"name": "lattice dynamics at Γ, starting from the crystal as relaxed in MS2", "program": "VASP 6.6.1", "run_in": "MS2", "as_run": ["VASP calculated the vibrations at Γ from displacements in MS2, for the relaxed crystal."], "in_general": "The harmonic frequencies at the zone centre of the primitive cell are calculated in the ground state's own method and magnetic order, for a metal or an insulator. They leave out the longitudinal shift, anharmonicity and the rest of the zone, so they can't show that a crystal is stable. Against 15 or more crystals' measurements, r²SCAN's and HSE06's highest frequency was typically 2 or 3% off, more if soft. Our DFT code gives the force constants, or VASP the forces on displaced atoms, from which our own scripts take them. The scripts impose the crystal's symmetry and the acoustic sum rule, and find the modes."}, "notes": ["VASP calculated the vibrations at Γ from displacements in MS2, for the relaxed crystal."], "values": {"lowest_optical_vibration_at_Γ_in_cm⁻¹": 154, "highest_vibration_at_Γ_without_the_longitudinal_shift_in_cm⁻¹": 469}, "structure": {"cell": {"a": 3.982}, "sites": [["K", "1a", 0, 0, 0], ["Mg", "1b", 0.5, 0.5, 0.5], ["F", "3c", 0, 0.5, 0.5]], "relaxed_in": "MS2", "starting_structure": "a measured one from the Crystallography Open Database"}, "notes_on_the_results": {"notes": ["Optical vibrations at Γ in cm⁻¹, each with the element that has the largest share of its kinetic energy: 154 (×3, 67% K), 191 (×3, 100% F), 290 (×3, 55% F), 469 (×3, 70% F). In a polar crystal these are the transverse frequencies.", "Each element's frequency in cm⁻¹, if one of its atoms moved in every primitive cell, all in step, with the other atoms held, as a root mean square over sites and directions: K 128, Mg 323 and F 285. That leaves out the forces between an atom and its own copies, the nearest 4.0 Å away, so an atom that moved alone could be far faster. The root mean square of all the frequencies at Γ, with the three acoustic ones as zero, is 270 cm⁻¹."]}, "run_times": {"this_calculation": ["VASP, MS2 forces in one displaced cell for Γ phonons, 8 runs (5 atoms, 128 k-points): 18 to 23 s each on 16 vCPUs, summing to 2.8 min."]}}